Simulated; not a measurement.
{"formula": "K5Co2O6", "space_group": "C2/c", "property": "altermagnetism and spin splitting", "method": {"name": "r²SCAN+U (U = 2.3 eV on Co)", "program": "dft", "known_error": "Its classing of a given order agreed with a second analysis for all 137 antiferromagnets in our tests, so it is as sure as the calculated order and structure."}, "notes": ["These values belong to the calculated collinear order, which may well not be the real one, and another order would have others.", "In the calculated order, spins are parallel out to 5.51 Å, and opposed in all of the Co–Co pairs at 5.83 Å and in 1/3 at 6.02 Å. The real crystal's pattern can be another.", "The remaining notes are on the crystal's structure and ground state.", "In our tests on oxides, the gap in r²SCAN with a U missed measured ones by 0.5 eV on average, and was about as often too wide as too narrow.", "r²SCAN+U can choose the wrong magnetic order, or give one to a crystal that really has none."], "values": {"is_altermagnet": false, "largest_spin_moment_within_a_sphere_μB": 2.82, "best_other_order_less_best_altermagnet_meV_per_magnetic_atom": -0.5}, "structure": {"cell": {"a": 10.537, "b": 6.616, "c": 13.943, "beta": 101.04}, "sites": [["K", "4e", 0, 0.1087, 0.25], ["K", "8f", 0.0622, 0.2371, 0.9971], ["K", "8f", 0.1546, 0.4277, 0.7153], ["Co", "8f", 0.2259, 0.363, 0.4259], ["O", "8f", 0.0674, 0.4413, 0.3744], ["O", "8f", 0.153, 0.0563, 0.6389], ["O", "8f", 0.2271, 0.0731, 0.4393]], "relaxed_in": "r²SCAN+U (U = 2.3 eV on Co)", "starting_structure": "a calculated one from the Alexandria database"}, "ground_state": {"method": "r²SCAN+U", "program": "dft", "energy_above_hull_meV_per_atom": 2, "magnetic_order": "antiferromagnetic", "kind_of_order_is_decided_in_this_method": false}, "notes_on_the_results": {"notes": ["It isn't an altermagnet, since a translation takes one spin's atoms to the other's, which makes the two spins' bands the same at every k-point. Of the orders that were searched, the best altermagnet lies 0.5 meV per Co higher. That compares the best order of each sort on the structure and k-points of the search's rougher runs, and so leaves out what each gains by relaxing."]}}